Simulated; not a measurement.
{"material": "amorphous SiO₂/largely crystalline HfO₂ with an oxide layer of 75% B and 25% Nb", "family": "dipole layers between amorphous silica and largely crystalline hafnia", "design": {"dopant": "Nb", "codopant": "B", "share": 75}, "added_cations_1e14_per_cm2": {"B": 5.44, "Nb": 1.81}, "method": "Learned potentials made this structure. NEP89 quenched the two films, and PET-MAD relaxed them, and then, with every mass set to 25 u, melted the middle of the stack at 5000 K, held it at 3200 K for 4.5 ps, cooled it to 1400 K in 9 ps and then to 100 K, and relaxed it. r²SCAN at 500 eV (PAW, Γ point, dipole correction) then relaxed it for up to 12 steps, towards 0.12 eV/Å. Atoms tagged 0 stayed where the potentials put them, and those tagged 2 moved as one body. The undoped stacks' and crystalline oxides' values were calculated beforehand in the DFT code, with the same PAW files. A threshold shift is the vacuum step of a blank, which is the same stack with a layer of HfO₂, less this stack's.", "check_against_measurements": "This method missed its check: for six elements, differences between mean shifts were 0.32 V off, where 0.25 was allowed and predicting no change gives 0.44. That supports a large change's direction, and not its size. The other quantities are unchecked. No measured shift was compared for B. No measured shift was compared for Nb.", "limits": "There is no silicon channel, gate metal or fixed charge, and the layer was put at the interface by hand. The potentials have no explicit long-range electrostatics. PET-MAD's energies favour large dipoles more than r²SCAN's do, so it probably exaggerates differences between layers. The slab's free faces can set its gap. The melt's height is fixed by an assumed volume for each oxide, which the added thickness mostly repeats.", "note": "This is one small glass. Its step scatters from glass to glass by 0.6 to 1.2 V, depending on the layer, so only the mean of many is a prediction. A state's shares are as the DFT code divides it among the atoms, and another division would give other shares.", "zero_of_the_shifts": "The blank only adds HfO₂ to HfO₂, which should shift nothing, yet its vacuum step lies 0.26 ± 0.05 V from that of the stack with no layer, for an unknown cause. So the zero of these shifts is unsure by about that much, and those from the blank were mostly more negative than the measured ones. This layer's mean shift is negative from the blank and positive from the stack with no layer, so the calculation doesn't show which way it moves a threshold.", "threshold_shift_of_all_cells_V": {"mean": -0.099, "standard_error": 0.079, "cells": 126, "mean_from_the_stack_with_no_layer": 0.168}, "r2SCAN": {"vacuum_step_hafnia_less_silica_eV": -1.13, "slab_gap_eV": 3.819, "highest_filled_state_shares": {"Si": 0.0, "O": 0.94, "Hf": 0.04, "Nb": 0.02, "B": 0.0}, "lowest_empty_state_shares": {"Si": 0.02, "O": 0.33, "Hf": 0.08, "Nb": 0.57, "B": 0.0}, "threshold_shift_V": -0.274, "largest_force_left_eV_per_angstrom": 0.095, "dopants": {"B": {"effective_coordination_number": 2.96, "oxygen_bond_angstrom": 1.371, "share_of_its_oxygens_on_Si": 0.41, "share_of_its_oxygens_on_Hf": 0.47}, "Nb": {"effective_coordination_number": 3.99, "oxygen_bond_angstrom": 1.862, "share_of_its_oxygens_on_Si": 0.33, "share_of_its_oxygens_on_Hf": 0.56}}, "Si_O_Si_bridges": 42, "oxygens_on_one_Si": 12, "O_O_bonds": 0}, "structure_from_the_learned_potentials": {"cell_angstrom": [10.5, 10.5, 29.0], "elements": "Si O Si O O Si Si O Si O O O O Si O Si O O O O Si O Si O O Si Si Si O O O O Si O O Si O O O Si O O O Si O Si O O O O O O O Si Si O O O O O O O Si Si Si O Si O O Si O O O Hf O O O Hf Hf O Hf O O O O O O O O O O Hf O O O Hf O O O Hf O O O O O Hf O O O Hf O Hf O Hf Hf O Hf O O O O O Hf Hf O Hf Hf O O O Hf O Hf Hf O O Hf O O O Hf O Hf Hf O O O Nb O O Nb O B O O O B O B O O B O O B B", "tags": "0000110001101111111110100001111010101101010011010100110011100000000011001221112122121221222111111121221122212212212212111222111122122112212221111111111111111111111111", "positions_angstrom": [[4.75, 7.036, 8.713], [2.42, 5.132, 5.967], [0.911, 1.338, 6.232], [9.968, 1.146, 5.463], [7.952, 9.22, 10.583], [7.37, 5.703, 9.394], [4.015, 5.354, 6.344], [6.361, 6.863, 8.923], [9.177, 10.267, 5.896], [10.13, 8.171, 9.709], [5.572, 0.614, 12.191], [8.077, 5.046, 8.065], [9.998, 3.377, 12.994], [4.281, 0.625, 11.205], [6.561, 4.665, 10.349], [3.076, 5.266, 15.206], [3.04, 4.286, 10.235], [9.398, 7.95, 12.324], [4.622, 0.818, 9.621], [2.089, 8.704, 9.632], [1.658, 4.659, 9.478], [4.184, 5.686, 7.953], [3.054, 8.308, 10.872], [8.884, 2.545, 8.177], [4.571, 6.675, 5.556], [6.017, 2.934, 6.319], [1.333, 4.062, 6.56], [6.873, 0.493, 13.138], [2.262, 6.202, 14.113], [3.038, 5.905, 16.673], [3.616, 9.688, 11.446], [9.097, 10.41, 7.536], [0.494, 4.311, 12.118], [2.568, 8.235, 5.575], [3.244, 1.825, 11.542], [8.727, 3.839, 7.204], [9.053, 2.132, 15.419], [7.12, 1.122, 9.737], [7.56, 3.459, 6.115], [8.942, 7.943, 10.74], [10.188, 4.301, 6.567], [7.293, 3.49, 12.552], [1.618, 2.688, 5.726], [0.97, 7.788, 8.928], [1.38, 6.226, 9.15], [8.208, 0.331, 10.618], [4.386, 8.223, 7.652], [8.167, 0.799, 12.169], [6.209, 0.022, 7.571], [9.65, 0.731, 9.974], [0.701, 8.116, 7.394], [10.209, 9.089, 5.375], [0.466, 4.125, 10.481], [3.257, 3.445, 11.607], [6.171, 10.5, 5.941], [0.667, 1.459, 7.831], [8.376, 6.476, 10.399], [4.729, 3.839, 12.098], [4.159, 7.325, 10.186], [5.818, 1.536, 5.48], [7.659, 10.104, 5.366], [1.819, 3.884, 8.082], [4.148, 8.184, 6.03], [5.887, 1.155, 8.681], [1.2, 8.951, 6.089], [4.926, 4.071, 5.927], [9.696, 1.158, 8.422], [5.078, 9.391, 5.44], [6.183, 5.812, 12.867], [6.202, 4.476, 11.927], [1.77, 10.483, 6.101], [5.759, 2.565, 7.89], [6.506, 7.952, 19.879], [4.342, 2.556, 23.21], [0.342, 9.56, 21.622], [7.097, 4.228, 19.943], [3.689, 9.104, 18.393], [5.155, 9.84, 19.565], [7.008, 7.806, 22.107], [8.217, 3.993, 17.887], [4.345, 6.055, 23.209], [3.199, 0.807, 23.632], [1.274, 1.799, 15.967], [5.641, 7.805, 23.58], [4.687, 0.142, 15.776], [0.344, 6.058, 21.622], [5.593, 9.559, 21.624], [4.695, 4.151, 18.893], [0.39, 4.306, 23.577], [8.118, 2.556, 21.818], [8.121, 6.057, 21.817], [0.657, 2.642, 19.413], [0.126, 5.573, 17.58], [6.858, 1.616, 14.335], [9.95, 1.616, 18.307], [0.016, 6.036, 19.513], [8.821, 6.752, 18.991], [1.415, 0.845, 19.984], [8.449, 4.307, 23.63], [5.79, 6.01, 19.375], [5.59, 2.558, 21.623], [3.201, 7.807, 23.631], [4.225, 1.088, 19.449], [9.168, 9.417, 19.072], [0.339, 2.555, 21.619], [9.594, 2.555, 23.206], [3.198, 4.307, 23.634], [3.944, 6.554, 19.228], [5.64, 4.305, 23.579], [9.597, 9.556, 23.21], [8.477, 7.662, 16.388], [9.594, 6.055, 23.207], [0.392, 0.808, 23.579], [3.002, 5.036, 18.424], [1.757, 4.307, 22.106], [2.871, 9.557, 21.82], [8.838, 8.748, 14.782], [5.593, 6.056, 21.622], [6.782, 6.346, 17.714], [4.26, 7.088, 13.156], [1.627, 4.501, 19.922], [8.451, 0.808, 23.634], [4.344, 9.557, 23.208], [7.007, 0.807, 22.108], [6.286, 2.069, 17.502], [0.542, 9.584, 19.38], [7.744, 8.382, 18.179], [6.195, 9.694, 17.798], [2.868, 2.557, 21.821], [2.872, 6.056, 21.82], [5.666, 2.362, 19.359], [5.641, 0.808, 23.581], [1.757, 0.806, 22.105], [8.691, 5.656, 16.915], [1.166, 7.74, 19.851], [8.119, 9.557, 21.826], [1.759, 7.806, 22.105], [6.737, 0.754, 20.034], [8.45, 7.804, 23.633], [0.392, 7.808, 23.578], [7.007, 4.306, 22.105], [8.298, 4.735, 15.094], [6.53, 0.685, 16.231], [10.097, 0.88, 16.509], [9.828, 7.007, 14.36], [0.849, 9.711, 17.319], [9.542, 4.073, 19.835], [4.029, 9.024, 16.517], [4.6, 5.201, 14.582], [2.294, 8.764, 15.631], [8.435, 3.242, 14.067], [2.253, 7.553, 12.095], [9.974, 6.869, 13.04], [2.483, 3.756, 15.419], [7.214, 9.596, 13.901], [0.129, 9.69, 15.116], [2.891, 6.963, 13.167], [2.021, 3.928, 12.551], [1.145, 9.305, 16.012], [8.347, 10.179, 16.342], [5.109, 7.811, 15.945], [8.307, 4.069, 19.215], [0.025, 5.836, 12.362], [1.95, 3.213, 17.74], [1.908, 2.916, 16.356], [5.043, 6.053, 13.605]]}, "structure_after_r2SCAN": {"cell_angstrom": [10.5, 10.5, 29.0], "elements": "Si O Si O O Si Si O Si O O O O Si O Si O O O O Si O Si O O Si Si Si O O O O Si O O Si O O O Si O O O Si O Si O O O O O O O Si Si O O O O O O O Si Si Si O Si O O Si O O O Hf O O O Hf Hf O Hf O O O O O O O O O O Hf O O O Hf O O O Hf O O O O O Hf O O O Hf O Hf O Hf Hf O Hf O O O O O Hf Hf O Hf Hf O O O Hf O Hf Hf O O Hf O O O Hf O Hf Hf O O O Nb O O Nb O B O O O B O B O O B O O B B", "tags": "0000110001101111111110100001111010101101010011010100110011100000000011001221112122121221222111111121221122212212212212111222111122122112212221111111111111111111111111", "positions_angstrom": [[4.75, 7.036, 8.713], [2.42, 5.132, 5.967], [0.911, 1.338, 6.232], [9.968, 1.146, 5.463], [7.965, 9.208, 10.588], [7.364, 5.698, 9.381], [4.015, 5.354, 6.344], [6.361, 6.863, 8.923], [9.177, 10.267, 5.896], [10.13, 8.117, 9.728], [5.603, 0.634, 12.208], [8.077, 5.046, 8.065], [10.014, 3.352, 12.872], [4.31, 0.657, 11.221], [6.537, 4.629, 10.271], [3.295, 5.372, 15.117], [3.072, 4.298, 10.221], [9.409, 7.943, 12.342], [4.633, 0.836, 9.633], [2.073, 8.744, 9.611], [1.695, 4.678, 9.464], [4.184, 5.686, 7.953], [3.055, 8.36, 10.84], [8.884, 2.545, 8.177], [4.571, 6.675, 5.556], [6.017, 2.934, 6.319], [1.333, 4.062, 6.56], [6.933, 0.542, 13.118], [2.399, 6.235, 14.039], [3.253, 6.036, 16.566], [3.626, 9.728, 11.432], [9.097, 10.41, 7.536], [0.519, 4.323, 12.073], [2.568, 8.235, 5.575], [3.291, 1.865, 11.562], [8.727, 3.839, 7.204], [9.265, 2.235, 15.306], [7.136, 1.104, 9.718], [7.56, 3.459, 6.115], [8.935, 7.918, 10.756], [10.188, 4.301, 6.567], [7.314, 3.572, 12.496], [1.618, 2.688, 5.726], [0.97, 7.788, 8.928], [1.438, 6.245, 9.128], [8.227, 0.318, 10.594], [4.386, 8.223, 7.652], [8.21, 0.817, 12.132], [6.209, 0.022, 7.571], [9.671, 0.712, 9.965], [0.701, 8.116, 7.394], [10.209, 9.089, 5.375], [0.487, 4.161, 10.442], [3.288, 3.483, 11.609], [6.171, 10.5, 5.941], [0.667, 1.459, 7.831], [8.35, 6.456, 10.421], [4.744, 3.914, 12.108], [4.147, 7.354, 10.169], [5.818, 1.536, 5.48], [7.659, 10.104, 5.366], [1.819, 3.884, 8.082], [4.148, 8.184, 6.03], [5.887, 1.155, 8.681], [1.2, 8.951, 6.089], [4.926, 4.071, 5.927], [9.696, 1.158, 8.422], [5.078, 9.391, 5.44], [6.232, 5.962, 12.646], [6.214, 4.531, 11.861], [1.77, 10.483, 6.101], [5.759, 2.565, 7.89], [6.837, 8.11, 19.755], [4.691, 2.724, 23.05], [0.69, 9.728, 21.462], [7.449, 4.376, 19.778], [3.902, 9.303, 18.307], [5.442, 9.995, 19.432], [7.357, 7.974, 21.948], [8.574, 4.15, 17.717], [4.693, 6.223, 23.049], [3.548, 0.975, 23.472], [1.552, 1.911, 15.844], [5.99, 7.973, 23.42], [4.897, 0.24, 15.695], [0.693, 6.226, 21.462], [5.941, 9.727, 21.464], [5.041, 4.3, 18.763], [0.738, 4.474, 23.417], [8.467, 2.724, 21.659], [8.469, 6.225, 21.657], [0.985, 2.798, 19.259], [0.382, 5.762, 17.402], [6.989, 1.71, 14.268], [10.274, 1.783, 18.158], [0.329, 6.206, 19.341], [9.107, 6.901, 18.916], [1.766, 1.012, 19.822], [8.797, 4.475, 23.47], [6.139, 6.16, 19.221], [5.938, 2.726, 21.463], [3.549, 7.975, 23.471], [4.572, 1.259, 19.323], [9.589, 9.576, 18.915], [0.688, 2.723, 21.459], [9.942, 2.723, 23.047], [3.546, 4.475, 23.475], [4.301, 6.723, 19.04], [5.988, 4.474, 23.42], [9.945, 9.724, 23.05], [8.756, 7.847, 16.331], [9.942, 6.223, 23.047], [0.741, 0.976, 23.419], [3.354, 5.176, 18.317], [2.106, 4.475, 21.946], [3.219, 9.726, 21.66], [9.032, 8.879, 14.694], [5.941, 6.224, 21.462], [7.104, 6.469, 17.564], [4.33, 7.259, 13.074], [1.962, 4.668, 19.768], [8.799, 0.976, 23.474], [4.693, 9.725, 23.049], [7.356, 0.975, 21.949], [6.587, 2.215, 17.341], [0.971, 9.735, 19.196], [8.106, 8.553, 18.125], [6.49, 9.797, 17.697], [3.216, 2.726, 21.661], [3.22, 6.224, 21.66], [6.027, 2.516, 19.212], [5.989, 0.976, 23.421], [2.105, 0.974, 21.945], [8.965, 5.812, 16.703], [1.519, 7.884, 19.685], [8.468, 9.725, 21.666], [2.108, 7.975, 21.946], [7.084, 0.902, 19.868], [8.799, 7.972, 23.474], [0.74, 7.976, 23.418], [7.355, 4.475, 21.946], [8.402, 4.817, 14.955], [6.753, 0.747, 16.166], [10.36, 1.019, 16.377], [9.956, 7.04, 14.372], [1.162, 9.849, 17.121], [9.882, 4.242, 19.677], [4.214, 9.136, 16.415], [4.805, 5.383, 14.474], [2.534, 8.85, 15.421], [8.484, 3.29, 13.989], [2.263, 7.604, 12.062], [10.029, 6.868, 13.05], [2.814, 3.832, 15.308], [7.298, 9.675, 13.922], [0.35, 9.777, 14.945], [2.967, 7.052, 13.111], [2.036, 3.957, 12.528], [1.393, 9.415, 15.812], [8.618, 10.32, 16.224], [5.323, 7.929, 15.901], [8.655, 4.232, 19.043], [0.048, 5.839, 12.355], [2.277, 3.331, 17.613], [2.215, 3.01, 16.24], [5.156, 6.229, 13.462]]}, "run_times": ["melt and quench of 2 cells with the learned potential PET-MAD, 64 runs (166 atoms): 2,622 to 7,358 s each on 4 vCPUs (AMD EPYC, Intel Xeon).", "r²SCAN relaxation, 128 runs (166 atoms): 108 to 1,376 s each on 16 vCPUs (AMD EPYC, Intel Xeon).", "HSE06 single point, 4 runs (166 atoms): 600 to 848 s each on 16 vCPUs (AMD EPYC, Intel Xeon)."]}